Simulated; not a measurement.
{"material": "amorphous Al₅₄Si₄₆ oxide", "family": "silicate glasses and oxynitrides", "design": {"base": "Al", "second": "Si", "second_percent": 46, "third": null, "third_percent": 0, "fourth": null, "fourth_percent": 0, "nitrogen": 0}, "nominal_atomic_percent": {"Al": 19.78, "O": 63.37, "Si": 16.85}, "method": "One cell of this glass, which learned potentials quenched from the melt and DFT then relaxed. One cell's values scatter about the glass's. Springs kept the hot anions from pairing. So fast a quench leaves more disorder than a real glass has, and the composition may really crystallise or unmix. VASP then calculated the cells in r²SCAN+rVV10 at one k-point, without spin. A learned potential proposes how the ions follow a strain or a field, and directions in which it slides are pinned. That can leave one cell's modulus a fifth too high. The moduli are Voigt's averages, an upper bound. Neighbours are counted within 1.32 times the cation's usual distance to its three nearest anions, and their means are over the cations. The mean bond length averages each kind of bond's median. The formation energy is from the elements' crystals and molecules, with no correction. The electrons' responses are plain r²SCAN's. The spectrum is of independent electrons on a finer mesh, with the empty bands raised by HSE06's shift. Tauc's line is fitted where α is 30,000 to 200,000 per cm, and no gap is given where it ends well below the cells' lowest transitions. The index is at 633 nm, from ε∞ in a finite field, with that spectrum's dispersion.", "check_against_measurements": {"summary": "Against measurements on dense films and bulk glasses of oxides and oxynitrides, this method's mean error, and its root-mean-square error in a change, were: density 1% low and 5% (45 cases); Young's modulus 18% low and 21% (29 cases); index 1% high and 3% (34 cases); dielectric constant κ 3% low and 37% (76 cases); Tauc gap 13% low and 23% (31 cases, and 1 with no value). Over amorphous materials of all sorts, they were 1% high and 2% for 50 bond lengths, and 1% high and 13% for 53 coordination numbers. No formation energy or thermal conductivity was compared.", "properties": {"density": {"bar": "met", "least_change_taken_as_resolved": "12%"}, "Young's modulus": {"bar": "missed, with an error in a change of 21% (23% among films), against a bar of 11% and 64% for predicting no change", "least_change_taken_as_resolved": "26%"}, "refractive index": {"bar": "missed, with an error in a change of 4.1% among films, against a bar of 3.5% and 19% for predicting no change", "least_change_taken_as_resolved": "7%"}, "dielectric constant κ": {"bar": "missed, with an error in a change of 37% (45% among films), against a bar of 15% and 90% for predicting no change", "least_change_taken_as_resolved": "45%"}, "Tauc gap": {"bar": "missed, with an error in a change of 23%, against a bar of 9% and 39% for predicting no change", "least_change_taken_as_resolved": "26%"}, "mean bond length": {"bar": "missed, with an error in a change of 2.7% among films, against a bar of 2% and 22% for predicting no change", "least_change_taken_as_resolved": "4%"}, "mean coordination number": {"bar": "missed, with an error in a change of 13% (15% among films), against a bar of 10% and 69% for predicting no change", "least_change_taken_as_resolved": "17%"}}}, "atoms_in_the_cell": {"Al": 20, "O": 64, "Si": 17}, "density_g_per_cm3": 2.711, "youngs_modulus_gpa": 107.722, "mean_coordination": 4.189, "mean_bond_length_angstrom": 1.722, "formation_energy_ev_per_atom": -3.068, "static_dielectric_constant": 5.683, "refractive_index": 1.579, "tauc_gap_ev": 6.393, "bulk_modulus_gpa": 70.654, "shear_modulus_gpa": 43.231, "electronic_dielectric_constant": 2.462, "hse06_gap_between_levels_at_gamma_ev": 5.631, "failures": [], "structure_from_the_learned_potential": {"cubic_cell_side_angstrom": 10.817, "positions_angstrom": {"Al": [[7.009, 0.024, 4.943], [8.793, 0.239, 2.203], [10.527, 5.046, 3.926], [10.383, 8.351, 3.726], [1.377, 4.144, 10.447], [6.943, 4.807, 4.246], [0.467, 4.043, 7.292], [10.488, 9.473, 0.817], [4.99, 6.775, 4.451], [1.888, 10.726, 4.887], [0.955, 8.28, 6.414], [1.699, 2.494, 3.688], [4.71, 3.801, 3.15], [8.327, 3.236, 8.688], [3.268, 3.039, 5.752], [2.771, 10.544, 1.562], [6.679, 2.434, 2.066], [9.948, 5.543, 9.829], [3.468, 9.87, 7.374], [0.036, 10.366, 7.623]], "O": [[0.767, 2.391, 10.632], [3.851, 6.048, 5.515], [0.715, 2.403, 7.95], [3.093, 7.492, 10.055], [1.977, 1.756, 2.07], [4.039, 0.119, 0.459], [4.901, 3.022, 1.548], [0.646, 3.804, 3.271], [6.738, 6.622, 4.964], [6.417, 0.188, 9.929], [5.635, 7.2, 9.485], [5.388, 5.402, 3.393], [3.052, 4.103, 10.722], [4.084, 0.063, 8.585], [2.281, 6.331, 1.476], [7.236, 0.869, 1.857], [9.992, 1.497, 1.818], [5.709, 4.509, 10.417], [6.838, 8.8, 0.373], [2.247, 1.687, 5.316], [9.953, 0.301, 6.401], [0.898, 8.942, 4.768], [8.608, 0.329, 4.092], [8.085, 7.298, 7.095], [9.874, 9.48, 2.492], [2.694, 8.817, 1.519], [8.178, 9.324, 8.877], [4.854, 3.043, 6.328], [0.148, 5.248, 0.541], [7.592, 3.724, 1.333], [3.714, 5.786, 8.164], [6.896, 1.299, 6.087], [6.316, 3.156, 3.643], [8.399, 4.619, 9.862], [3.264, 3.457, 3.992], [3.991, 8.267, 7.661], [8.752, 4.832, 4.201], [10.322, 8.649, 7.468], [0.422, 0.779, 4.149], [7.112, 9.213, 5.55], [0.206, 0.148, 9.207], [4.821, 7.21, 1.166], [7.309, 3.974, 5.879], [10.596, 4.805, 5.72], [0.182, 7.838, 0.638], [6.767, 2.899, 8.16], [7.253, 6.303, 0.651], [4.679, 2.185, 9.87], [9.181, 7.722, 4.767], [2.247, 4.25, 6.655], [1.009, 10.685, 0.871], [9.49, 2.545, 5.16], [9.462, 7.073, 9.338], [1.652, 9.856, 7.052], [9.275, 2.049, 9.452], [5.585, 0.004, 3.95], [1.605, 6.762, 6.775], [8.938, 10.263, 0.338], [9.331, 3.918, 7.405], [2.998, 10.536, 3.37], [0.043, 6.622, 2.984], [4.545, 8.334, 3.931], [3.588, 10.159, 5.633], [0.516, 4.778, 8.989]], "Si": [[7.196, 4.752, 0.206], [9.039, 3.987, 5.741], [4.328, 9.892, 4.172], [0.685, 6.558, 1.44], [3.256, 7.516, 0.858], [4.519, 3.459, 10.798], [6.118, 7.385, 0.213], [7.568, 9.93, 10.281], [8.944, 8.059, 8.217], [9.842, 0.998, 4.97], [4.8, 0.567, 9.93], [7.775, 7.773, 5.556], [4.138, 7.205, 8.839], [10.808, 1.738, 9.213], [0.63, 1.441, 1.239], [2.901, 5.797, 6.755], [6.381, 2.702, 6.623]]}}, "structure_relaxed_by_dft": {"cubic_cell_side_angstrom": 10.773, "positions_angstrom": {"Al": [[6.98, 0.036, 4.929], [8.756, 0.232, 2.178], [10.485, 5.019, 3.899], [10.337, 8.314, 3.705], [1.372, 4.132, 10.408], [6.907, 4.777, 4.212], [0.467, 4.047, 7.263], [10.45, 9.429, 0.796], [4.967, 6.746, 4.394], [1.87, 10.654, 4.867], [0.936, 8.226, 6.387], [1.668, 2.445, 3.681], [4.674, 3.756, 3.144], [8.289, 3.244, 8.667], [3.236, 2.993, 5.746], [2.75, 10.539, 1.548], [6.645, 2.398, 2.068], [9.919, 5.543, 9.809], [3.453, 9.815, 7.338], [0.031, 10.306, 7.594]], "O": [[0.756, 2.39, 10.576], [3.836, 6.023, 5.469], [0.701, 2.398, 7.901], [3.1, 7.441, 10.017], [1.981, 1.737, 2.047], [4.028, 0.14, 0.45], [4.882, 2.984, 1.543], [0.639, 3.77, 3.244], [6.706, 6.59, 4.918], [6.388, 0.217, 9.859], [5.654, 7.158, 9.461], [5.355, 5.358, 3.355], [3.041, 4.112, 10.696], [4.053, 0.083, 8.527], [2.298, 6.309, 1.51], [7.192, 0.835, 1.815], [9.936, 1.51, 1.806], [5.702, 4.509, 10.404], [6.816, 8.798, 0.384], [2.218, 1.643, 5.328], [9.916, 0.273, 6.357], [0.896, 8.906, 4.744], [8.562, 0.337, 4.062], [8.023, 7.252, 7.07], [9.831, 9.44, 2.471], [2.683, 8.807, 1.498], [8.128, 9.307, 8.821], [4.824, 3.021, 6.308], [0.156, 5.22, 0.559], [7.566, 3.703, 1.368], [3.736, 5.741, 8.125], [6.888, 1.294, 6.093], [6.278, 3.114, 3.645], [8.385, 4.601, 9.855], [3.233, 3.402, 3.988], [4.019, 8.229, 7.635], [8.713, 4.81, 4.169], [10.264, 8.596, 7.432], [0.422, 0.784, 4.104], [7.073, 9.18, 5.525], [0.2, 0.139, 9.172], [4.821, 7.192, 1.184], [7.269, 3.966, 5.855], [10.557, 4.804, 5.69], [0.198, 7.796, 0.625], [6.726, 2.919, 8.149], [7.255, 6.291, 0.696], [4.646, 2.205, 9.8], [9.148, 7.689, 4.759], [2.238, 4.223, 6.631], [0.996, 10.648, 0.853], [9.458, 2.538, 5.154], [9.388, 7.059, 9.329], [1.643, 9.79, 7.032], [9.217, 2.026, 9.404], [5.557, 0.041, 3.937], [1.605, 6.724, 6.767], [8.918, 10.234, 0.316], [9.289, 3.927, 7.383], [2.975, 10.502, 3.352], [0.048, 6.597, 2.984], [4.547, 8.309, 3.869], [3.57, 10.087, 5.601], [0.519, 4.777, 8.956]], "Si": [[7.188, 4.74, 0.242], [8.997, 3.985, 5.72], [4.31, 9.861, 4.138], [0.701, 6.528, 1.448], [3.257, 7.496, 0.867], [4.504, 3.458, 10.758], [6.121, 7.369, 0.236], [7.538, 9.922, 10.231], [8.884, 8.027, 8.184], [9.802, 0.995, 4.939], [4.774, 0.587, 9.871], [7.732, 7.735, 5.531], [4.159, 7.158, 8.807], [10.755, 1.73, 9.164], [0.618, 1.446, 1.225], [2.905, 5.761, 6.723], [6.353, 2.7, 6.612]]}}, "run_times": ["melt and quench on the learned potential PET-MAD-S 1.6 (with VASP's single points, to correct its pressure), 6 runs (101 atoms): 6,151 to 7,546 s each on 4 vCPUs (AMD EPYC).", "r²SCAN+rVV10 relaxation in VASP, 6 runs (101 atoms): 190 to 392 s each on 16 vCPUs (AMD EPYC, Intel Xeon).", "r²SCAN response to a field in VASP, 4 runs (101 atoms): 513 to 1,297 s each on 16 vCPUs (AMD EPYC, Intel Xeon).", "r²SCAN+rVV10 force constants in VASP, 4 runs (101 atoms): 355 to 658 s each on 16 vCPUs (AMD EPYC).", "r²SCAN+rVV10 elastic constants in VASP, 5 runs (101 atoms): 469 to 1,072 s each on 16 vCPUs (AMD EPYC, Intel Xeon).", "HSE06 levels in VASP, 4 runs (101 atoms): 97 to 176 s each on 16 vCPUs (AMD EPYC, Intel Xeon).", "r²SCAN optical spectrum in VASP, 4 runs (101 atoms): 340 to 566 s each on 16 vCPUs (AMD EPYC).", "r²SCAN+rVV10 elastic constants in VASP, with no result: 901 s on 16 vCPUs (AMD EPYC)."]}